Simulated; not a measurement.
{"formula": "C20H16Cl6N4O4", "space_group": "P-1", "property": "effective masses", "method": {"name": "r²SCAN+rVV10 without spin–orbit coupling or phonons, as the bare bands' conductivity masses, averaged over each edge's carriers at 300 K", "program": "The DFT code and BoltzTraP2 26.3.1"}, "notes": ["A carrier's mass is the harmonic mean over directions.", "The distance to the next band is the least at one k-point, among the states within 0.1 eV of the edge.", "Values are capped at 50 mₑ. A heavier mass is only rough, and the interpolation's noise can make it far too light.", "Coordinates of k are in the reciprocal axes of the conventional cell."], "caution": "Some of these results are doubtful; see the notes after them.", "structure": {"cell": {"a": 7.308, "b": 8.827, "c": 9.275, "alpha": 98.99, "beta": 95.16, "gamma": 102.04}, "sites": [["C", "2i", 0.0328, 0.017, 0.1566], ["C", "2i", 0.048, 0.872, 0.9028], ["C", "2i", 0.0807, 0.8874, 0.0715], ["C", "2i", 0.23, 0.7124, 0.4764], ["C", "2i", 0.2389, 0.4452, 0.7767], ["C", "2i", 0.2543, 0.4749, 0.0335], ["C", "2i", 0.3057, 0.3098, 0.769], ["C", "2i", 0.3222, 0.341, 0.0335], ["C", "2i", 0.3499, 0.2559, 0.8992], ["C", "2i", 0.4234, 0.115, 0.8926], ["H", "2i", 0.1331, 0.7218, 0.558], ["H", "2i", 0.1688, 0.6304, 0.9055], ["H", "2i", 0.2032, 0.4946, 0.6813], ["H", "2i", 0.2015, 0.7697, 0.3838], ["H", "2i", 0.2294, 0.5474, 0.1314], ["H", "2i", 0.3249, 0.2475, 0.6633], ["H", "2i", 0.3547, 0.3015, 0.1357], ["H", "2i", 0.4398, 0.051, 0.7856], ["O", "2i", 0.0969, 0.7605, 0.8275], ["O", "2i", 0.1435, 0.7832, 0.121], ["N", "2i", 0.2161, 0.5242, 0.9068], ["N", "2i", 0.4671, 0.0676, 0.0129], ["Cl", "2i", 0.066, 0.0354, 0.3466], ["Cl", "2i", 0.2064, 0.508, 0.4046], ["Cl", "2i", 0.4615, 0.8013, 0.5653]], "relaxed_in": "r²SCAN+rVV10", "starting_structure": "a measured one from the Crystallography Open Database"}, "values": {"electron_mass_mₑ": 3.2, "electron_masses_by_direction_mₑ": {"at 12° from the normal to the ac plane": 1.8, "at 6° from a": 2.7, "normal to the ab plane": "over 50"}, "electron_density_of_states_mass_mₑ": 4.5, "effective_density_of_conduction_states_at_300_K_per_cm3": 2.4e+20, "conduction_bottom_at": "zone-boundary point k = (0, 0.5, −0.5)", "distance_to_the_next_conduction_band_eV": 0.75, "hole_mass_mₑ": 7.7, "hole_masses_by_direction_mₑ": {"along a": 3.0, "at 5° from the normal to the ab plane": 20, "at 5° from the normal to the ac plane": "over 50"}, "hole_density_of_states_mass_mₑ": 7.1, "effective_density_of_valence_states_at_300_K_per_cm3": 4.7e+20, "valence_top_at": "zone-boundary point k = (0, 0, 0.5)", "distance_to_the_next_valence_band_eV": 0.67}, "ground_state": {"method": "r²SCAN+rVV10", "program": "dft", "energy_above_hull_meV_per_atom": 335, "magnetic_order": "none"}, "notes_on_the_results": {"notes": ["Electrons, whose edge lies at the zone-boundary point k = (0, 0.5, −0.5): 1.77 mₑ at 12° from the normal to the ac plane, 2.67 at 6° from a and 500 normal to the ab plane, with a harmonic mean of 3.19. Their density-of-states mass, with all bands and valleys, is 4.46 mₑ. At the edge's own wavevector, the next band lies 0.83 eV higher. Among the states within 0.1 eV of the edge, that vertical distance falls to about 0.75 eV.", "The valence band comes within 0.02 eV of its top at the zone-boundary point k = (0, 0.5, −0.5) too.", "Holes, whose edge lies at the zone-boundary point k = (0, 0, 0.5): 3.00 mₑ along a, 19.7 at 5° from the normal to the ab plane and 140 at 5° from the normal to the ac plane, with a harmonic mean of 7.67. Their band comes within 0.02 eV of that edge at the zone-boundary point k = (0, 0.5, −0.5), where the gap counts as direct. Their density-of-states mass, with all bands and valleys, is 7.08 mₑ. At the edge's own wavevector, the next band lies 0.87 eV lower. Among the states within 0.1 eV of the edge, that vertical distance falls to about 0.67 eV.", "The gap of these bands, 0.86 eV, is well under HSE06's with spin–orbit coupling, 1.51, so their edges may be other states than the real ones, or have other shapes.", "The remaining notes are on the crystal's structure and ground state.", "In our tests on crystals of molecules, so narrow a gap in r²SCAN+rVV10 was typically 25 to 40% narrower than HSE06's, which may itself be too narrow."], "on_the_method": {"known_error": "We have no test on crystals of molecules or on bands as narrow as its electrons' and holes', whose masses depend strongly on the functional, and whose real carriers often hop as small polarons."}}, "run_times": {"this_property": ["r²SCAN+rVV10 single point with band energies, 5 runs (50 atoms, 48 k-points): from 13 s (bands at 50 k-points) to 2.0 min (bands at 292 k-points) on 16 vCPUs, summing to 5.0 min.", "BoltzTraP2, band interpolation and Boltzmann transport (50 atoms, 2 bands, 577 irreducible k-points): 5 s on 4 vCPUs (AMD EPYC).", "Together these used 80 vCPU-minutes."]}}